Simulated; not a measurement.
{"formula": "ZnSc2Se4", "space_group": "Fd-3m", "property": "surface energy and band edges", "of": {"face": "(1 1 0)", "terminations": ["ScSe2, with ZnScSe2 at 1.95 Å beneath it as cut", "ZnScSe2, with ScSe2 at 1.94 Å beneath it as cut"]}, "method": {"name": "r²SCAN on a slab", "program": "dft"}, "notes": ["The cut breaks 9.4 Sc–Se (2.70 Å) and 2.3 Zn–Se (2.47 Å) bonds per nm², for the two new faces together.", "The slab's two sides differ, so its energy and stress are their means, and any pair of numbers is in the order of the terminations.", "The slab is bare and stoichiometric. A learned potential (PET-OMat) chose its cut."], "caution": "Some of these results are doubtful; see the notes after them.", "values": {"mean_surface_energy_J_per_m2": null, "ionisation_energy_eV": null, "electron_affinity_eV": null}, "structure": {"origin_choice": 2, "cell": {"a": 10.999}, "sites": [["Zn", "8a", 0.125, 0.125, 0.125], ["Sc", "16d", 0.5, 0.5, 0.5], ["Se", "32e", 0.2545, 0.2545, 0.2545]], "relaxed_in": "r²SCAN", "starting_structure": "a calculated one from the Materials Project", "slab": {"atoms": 70, "thickness_A": 19.4, "surface_cell": {"a": 7.78, "b": 11.0, "gamma": 90.0}}}, "ground_state": {"method": "r²SCAN", "program": "dft", "energy_above_hull_meV_per_atom": 14, "magnetic_order": "none"}, "notes_on_the_results": {"notes": ["As cut, the slab seems to have an electric field inside, from a polar cut or from charge that passes between its sides, and it wasn't relaxed. Another termination of this face needn't have one. Such a field tilts a slab's levels, and makes its energy depend on its thickness. So its figures are unreliable, and none is given as a value.", "The remaining notes are on the crystal's structure and ground state.", "At its size, the gap in r²SCAN is typically 20 to 40% too narrow, by our tests, and can be under half the real one."], "on_the_method": {"known_error": "None applies, since it gives no value."}}, "run_times": {"this_property": ["The learned potential PET-OMat, first guess at the structure, which DFT may not use (14 atoms): 7 s on 4 vCPUs (Intel Xeon).", "The learned potential PET-OMat, screening and relaxations of candidate slabs, 3 runs (at most 128 atoms): from 63 s (1 face) to 5.8 min (8 faces) on 16 vCPUs, summing to 8.1 min.", "r²SCAN single point, 14 runs: from 22 s (56 atoms, 6 k-points, cell with vacuum) to 5.7 min (70 atoms, 35 k-points, cell with vacuum) on 16 vCPUs, summing to 26 min.", "r²SCAN single point, 8 runs: from 15 s (14 atoms, 112 k-points) to 2.1 min (14 atoms, 595 k-points) on 4 vCPUs (AMD EPYC), summing to 9.7 min.", "r²SCAN relaxation in a fixed cell (56 atoms, 6 k-points, cell with vacuum, 6 steps): 4.8 min on 4 vCPUs (Intel Xeon 6975P-C).", "r²SCAN relaxation in a fixed cell, 5 runs (cell with vacuum): from 39 s (42 atoms, 9 k-points, 5 steps) to 2.8 min (84 atoms, 6 k-points, 8 steps) on 16 vCPUs (AMD EPYC), summing to 7.0 min.", "r²SCAN single point with band energies, 3 runs (bands at 14 k-points, cell with vacuum): from 2.0 min (84 atoms, 12 k-points) to 4.3 min (84 atoms, 8 k-points) on 16 vCPUs (AMD EPYC), summing to 9.3 min.", "r²SCAN single point with band energies (14 atoms, 4×4×4 k-mesh, bands at 1 k-point): 11 s on 4 vCPUs (AMD EPYC).", "HSE06 single point (14 atoms, 4×4×4 k-mesh): 31 s on 16 vCPUs (AMD EPYC).", "HSE06 single point, 3 runs (6 k-points, cell with vacuum): from 3.0 min (42 atoms) to 7.4 min (56 atoms) on 16 vCPUs (AMD EPYC), summing to 16 min.", "Together these used 19 vCPU-hours.", "These runs were for 5 cuts of its faces together."]}}